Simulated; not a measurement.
{"property": "capture of carriers at a defect's level", "host": "β-Si₃N₄", "formula": "Si3N4", "space_group": "P6_3/m", "defect": "C on a site of N next to C on a site of Si", "symbol": "C_N–C_Si", "level": "(+2/+1)", "lies_on": "site 1 of N's 2 kinds (3 Si at a mean 1.73 Å in the crystal)", "method": "Every value is calculated by DFT, and not measured, in our plane-wave PAW DFT code. Each is under its method's name: the screened hybrid HSE06; DD-r²SCAN, which is r²SCAN with a share of 1/ε∞ = 0.248 of unscreened exact exchange; the middle-range hybrid HISS; or plain r²SCAN, whose gap is too narrow. The cell has 168 sites, on r²SCAN's lattice, with one mean-value k-point and smooth cutoffs centred on 480 eV (HSE06 and HISS) and 510 eV (DD-r²SCAN and r²SCAN). Each charge's start came from a search of many sites, shapes and spins in r²SCAN and HSE06, on an earlier build. HSE06 relaxed those starts. To find two states that a downhill path joins, one charge's structure is then given the other charge and relaxed. Each method relaxed both states at those spins, and followed each along the line through the minima, with closed shells kept unpolarised. Lower electronic states were searched for at both minima's structures, and not at the other points. The points take a looser SCF tolerance than the default, which moved a test's energy by under 0.2 meV. Where the carrier leaves its orbital on the defect, the difference of the two curves is extended as a straight line. Levels have Kumagai and Oba's correction (Phys. Rev. B 89, 195205), and count from that method's own band edges. The ions beyond the cell are added, as a second vibration that a point charge displaces, to the relaxation energies, Huang–Rhys factors, light, barriers and cross-sections. Cross-sections follow Alkauskas, Yan and Van de Walle (Phys. Rev. B 90, 075202), on each method's anharmonic curves. All take HSE06's electron–phonon coupling with the bands within 26 meV of the edge, uncorrected for the cell's charge, and a point charge's Sommerfeld factor at HSE06's harmonic mean mass. That analysis is by our own code. There is no spin–orbit coupling, dispersion term, vibrational entropy or narrowing of the gap by vibrations.", "lab_check": {"result": "This kind missed most of the marks that were set before it was compared with measurements. Only its levels passed. The figures are HSE06's, mostly for Si, Ge and GaN, and no gate oxide or silicon nitride was checked.", "levels": "Passed in HSE06 and DD-r²SCAN, and missed in the other two. 55 of 57 were found, and missed by 0.13 eV on average (10% of the gap), and by up to 0.67. DD-r²SCAN's missed by 0.13, HISS's by 0.18 and r²SCAN's by 0.28. Differences within a host missed by 0.14 eV, which is 90% of their mean size, though those over 0.2 eV had the right sign in 93% of pairs. The only three in oxides (Ga₂O₃ and ZnO) were all about 0.4 eV too shallow (34 to 71% of their depth). HSE06's gaps of GaN and AlN are 8% too narrow, and the other hybrids' 5 to 16% too wide. Oxides' gaps may be further off.", "relaxation_energies": "Missed. 20 were too large by 0.17 eV on average (53% of the measured mean), as an offset and not a factor, and the other hybrids' were larger still. In GaN about 0.07 eV of that comes from how the measured ones are defined. Changes within a host were good to 28%, and those over 0.1 eV had the right sign in 96% of pairs. Ten phonon energies were 37% too low, largely as they leave out the ions beyond the cell.", "light": "Missed. All 16 energies were too low, by 0.45 eV on average (17%; DD-r²SCAN's missed by 12% and HISS's by 11%) and by up to 1.3 in ZnO, though changes over 0.2 eV within a host all had the right sign. Ten widths in GaN were within 11% on average, but their order was unreliable.", "cross_sections": "Missed badly. 30 of 44 got a value. The 16 that release under three times their relaxation energy were off by a median factor of 10, and by up to 10⁵. The other 14 were off by a median factor of about 6,000, and by up to 10¹⁰ or more, nearly all too low, as were all 7 at attractive centres.", "barriers": "Missed. The cross-sections' own had a value for only 11, which missed by 0.02 eV on average, or as much as their size. Of the 16 classical barriers on the curves, 8 were under 0.1 eV, and the rest were 0.12 to 2.3 eV. So a high barrier or a small cross-section here doesn't show that the real capture is slow."}, "known_error": "A random sample, of 69 levels of 25 defects, was repeated in HSE06 in a cell about twice as large, at one k-point. In gaps over 2 eV the levels moved by 0.3% of the gap on average, the relaxation energies by 1.5% of their mean and the barriers by 5% of theirs. In narrower gaps those were 1.3%, 7% and 27%, the last mostly in a few cases. Cross-sections typically moved under twofold, but at worst by over 10⁵ (in Ge). By the later, fuller set of those repeats, about one in nine distances between the minima, and one in seven Huang–Rhys factors, moved by 10% or more. Searching 26 crossings in all coordinates changed their barriers by about 20% of their mean, and lowered 5 by over 0.1 eV. In a small cell, VASP's HSE06 repeated 172 sums of the two relaxation energies to 0.3% of their mean in the wider gaps, and to 0.5% in the narrower. In one more it ended in another electronic state, and was 55% higher. A barrier that rests on an extended curve is rough. Searching 61 defects again, with three times the random moves, found a lower state at 7 of their 183 stable charges (4%).", "definitions": "Q is the mass-weighted distance along the straight line from the higher charge's minimum (x = 0) to the lower's (x = 1). A charge's relaxation energy is its energy at the other's structure above its own minimum. Its phonon energy is from the cell's curvature along Q about that minimum, and its Huang–Rhys factor counts the phonons in its relaxation. A barrier on the curves is the least classical energy at which the two states meet, with the carrier at its band's edge. Tunnelling or a crossing off the line can make a real activation energy far lower, and a repulsive centre's field adds to it. Marcus's is (released − λ)²/4λ, for the mean relaxation energy λ, where the two are within twofold. A capture is inverted if it releases more than the final charge's relaxation energy. Light's energies are vertical ones, between the level and that band's edge. They're given where they lie in the gap and both charges keep the carrier on the defect, and don't show that it glows. A width is at half height, for a Gaussian. It takes one vibration along the line for all those in the cell, and so is narrower than they would give wherever soft and stiff ones both take part. A cross-section is for direct capture by many phonons alone, into one final structure, and is the coefficient over √(3kT/m), with the density-of-states mass. It leaves out capture through excited or hydrogen-like states, other vibrations, Auger capture and light, so a real one can be far larger. The carrier is taken to be in its band, though many oxides trap holes by themselves. A host's atom between the sites, with an empty site beside it, has sometimes just swung aside by about 1 Å, with its bonds whole. A small v is a vacancy.", "notes_with_values_in_HSE06_unless_they_name_another_method": ["Some of these results are doubtful; see the notes after them."], "band_gap_eV": {"HSE06": 5.77, "DD-r²SCAN": 6.95, "HISS": 6.62, "r²SCAN": 4.99}, "level_above_valence_band_eV": {"HSE06": 2.04, "DD-r²SCAN": 2.77, "HISS": 2.68, "r²SCAN": 1.55}, "distance_between_the_minima_u½Å": {"HSE06": 2.93, "DD-r²SCAN": 2.92, "HISS": 2.96, "r²SCAN": 2.86}, "longest_move_of_an_atom_Å": {"HSE06": 0.41, "DD-r²SCAN": 0.4, "HISS": 0.4, "r²SCAN": 0.4}, "part_of_each_relaxation_energy_from_ions_beyond_the_cell_eV": 0.21, "states": [{"charge": 2, "net_spin_μB": 1, "structure_in_HSE06": "One C lies between the sites, with 1 N at 1.44 Å, 1 C at 1.47 Å and 1 Si at 1.95 Å. One C lies 0.42 Å from a 4-fold site of Si, with 2 N at 1.36 Å and 1 C at 1.47 Å. A 3-fold site of N is empty, 1.31 Å from the C and 1.93 Å from the C. Those two atoms are 1.47 Å apart.", "relaxation_energy_eV": {"HSE06": 2.15, "DD-r²SCAN": 2.34, "HISS": 2.44, "r²SCAN": 2.02}, "phonon_energy_meV": {"HSE06": 48, "DD-r²SCAN": 50, "HISS": 51, "r²SCAN": 48}, "Huang_Rhys_factor": {"HSE06": 42.0, "DD-r²SCAN": 44.0, "HISS": 45.0, "r²SCAN": 39.0}}, {"charge": 1, "net_spin_μB": 0, "structure_in_HSE06": "One C lies between the sites, with 1 C at 1.48 Å, 1 N at 1.49 Å and 2 Si at 1.98 to 2.21 Å. One C lies 0.46 Å from a 4-fold site of Si, with 2 N at 1.35 to 1.37 Å and 1 C at 1.48 Å. A 3-fold site of N is empty, 1.41 Å from the C and 1.98 Å from the C. Those two atoms are 1.48 Å apart.", "relaxation_energy_eV": {"HSE06": 0.93, "DD-r²SCAN": 0.95, "HISS": 0.94, "r²SCAN": 0.89}, "phonon_energy_meV": {"HSE06": 44, "DD-r²SCAN": 45, "HISS": 46, "r²SCAN": 43}, "Huang_Rhys_factor": {"HSE06": 18.0, "DD-r²SCAN": 18.0, "HISS": 18.0, "r²SCAN": 18.0}}], "electron_capture": {"reaction": "C_N–C_Si(+2) + e⁻ → C_N–C_Si(+1)", "centre": "attractive", "energy_released_eV": {"HSE06": 3.73, "DD-r²SCAN": 4.18, "HISS": 3.94, "r²SCAN": 3.44}, "barrier_on_the_curves_eV": {"HSE06": "not found, as the level stops moving", "DD-r²SCAN": "not found, as the level stops moving", "HISS": "not found, as the level stops moving", "r²SCAN": "not found, as the level stops moving"}, "emitted_light_eV": {"HSE06": 2.8, "DD-r²SCAN": 3.24, "HISS": 3.0, "r²SCAN": 2.55}, "its_width_at_0_K_eV": {"HSE06": 0.43, "DD-r²SCAN": 0.43, "HISS": 0.43, "r²SCAN": 0.43}, "absorbed_light_that_frees_the_carrier_eV": {"DD-r²SCAN": 6.52, "HISS": 6.38}, "no_cross_section": "The curves give none."}, "hole_capture": {"reaction": "C_N–C_Si(+1) + h⁺ → C_N–C_Si(+2)", "centre": "repulsive", "energy_released_eV": {"HSE06": 2.04, "DD-r²SCAN": 2.77, "HISS": 2.68, "r²SCAN": 1.55}, "barrier_rests_on_an_extended_curve_in": "DD-r²SCAN and HISS", "barrier_on_the_curves_eV": {"HSE06": 0.0, "DD-r²SCAN": 0.02, "HISS": 0.01, "r²SCAN": 0.03}, "emitted_light_eV": {"DD-r²SCAN": 0.43, "HISS": 0.24}, "absorbed_light_that_frees_the_carrier_eV": {"HSE06": 2.97, "DD-r²SCAN": 3.71, "HISS": 3.62, "r²SCAN": 2.44}, "direct_multiphonon_cross_section_at_300_K_cm²": {"HSE06": 3.9e-19, "DD-r²SCAN": 2.1e-19, "HISS": 3.2e-19, "r²SCAN": 1.5e-19}, "its_range_among_the_hybrids_in_decades": 0.3, "in_HSE06": {"coupling_eV_per_u½Å": 0.013, "coupling_taken_at": "C_N–C_Si(+2)", "Sommerfeld_factor_at_300_K": 0.00019, "coefficient_at_300_K_cm³_per_s": 4.6e-12, "cross_section_cm²": {"150 K": 3.3e-20, "450 K": 1.1e-18}, "its_activation_energy_near_300_K_eV": 0.08}}, "agreement_between_methods": {"the_level_lies": {"in the gap's lower half": "HSE06, DD-r²SCAN, HISS and r²SCAN"}, "the_electron's_capture_is": {"inverted": "HSE06, DD-r²SCAN, HISS and r²SCAN"}, "the_hole's_capture_is": {"not inverted": "HSE06 and r²SCAN", "inverted": "DD-r²SCAN and HISS"}, "range_of_λ_among_the_hybrids_as_percent_of_its_mean": 9}, "atoms_in_HSE06": {"orbital_that_takes_the_carrier": "By Löwdin's projections at x = 0.5 and one k-point, which can make like atoms differ, it has 65% on C1 (mostly p), and 1% on the half of the atoms that is furthest from the defect.", "bonds_and_near_distances_that_change_most_Å_from_+2_to_+1": ["Si3–C1 2.974 → 2.206", "Si3–N6 1.752 → 2.007", "N3–C1 1.436 → 1.489", "N2–Si2 1.802 → 1.752", "Si1–N4 1.766 → 1.812", "Si4–N7 1.746 → 1.780"], "columns": "atom | place at x = 0, in Å from the defect's middle | move to x = 1, in Å | moments at x = 0 and 1, in μB | Bader charges likewise", "nearest_atoms": ["C1 | 0.66 -0.14 0.00 | -0.06 -0.08 -0.39 | 0.60 0.00 | -0.27 -0.71", "C2 | -0.63 -0.84 0.00 | -0.03 -0.04 -0.02 | 0.04 0.00 | 1.08 1.05", "N1 | -1.10 -1.21 1.23 | 0.02 -0.01 0.01 | 0.02 0.00 | -1.82 -1.87", "N2 | -1.10 -1.21 -1.23 | -0.13 -0.05 0.04 | 0.02 0.00 | -1.83 -1.86", "N3 | 1.55 -1.27 0.00 | 0.01 -0.04 -0.03 | 0.07 0.00 | -1.92 -1.95", "Si1 | 1.67 1.52 -0.01 | -0.07 -0.07 -0.05 | 0.03 0.00 | 3.09 2.99", "N4 | 1.29 3.25 -0.01 | -0.01 -0.01 -0.01 | 0.00 0.00 | -2.36 -2.35", "N5 | -0.02 1.01 -2.74 | 0.01 0.08 -0.05 | 0.02 0.00 | -2.38 -2.39", "Si2 | -2.52 -2.30 -1.41 | -0.08 -0.03 0.01 | 0.01 0.00 | 3.19 3.19", "Si3 | -0.21 -0.71 -2.79 | 0.15 0.09 0.33 | 0.01 0.00 | 3.17 3.10", "N6 | -1.03 -1.20 -4.26 | 0.05 0.03 0.10 | 0.00 0.00 | -2.38 -2.33", "Si4 | -0.24 -0.72 -5.75 | 0.00 0.00 0.09 | 0.00 0.00 | 3.19 3.17", "N7 | -1.04 -1.21 -7.22 | 0.01 0.01 0.04 | 0.00 0.00 | -2.38 -2.38"]}, "curves_in_HSE06": {"columns": "x | Q in u½Å | the cell's energy in eV above its own minimum, of C_N–C_Si(+2) | of C_N–C_Si(+1). Brackets mark a point that the curve leaves out, as one charge's electrons are changing their state there or before it, and a dash one that wasn't obtained.", "points": ["-0.93 | -2.74 | 2.624 | 3.472", "-0.71 | -2.07 | 1.422 | 2.356", "-0.48 | -1.41 | 0.621 | 1.585", "-0.25 | -0.75 | 0.164 | 1.077", "0.00 | 0.00 | 0.000 | 0.720", "0.25 | 0.73 | 0.139 | 0.480", "0.50 | 1.46 | 0.527 | 0.274", "0.75 | 2.20 | 1.133 | 0.091", "1.00 | 2.93 | 1.941 | 0.000", "1.34 | 3.91 | (2.902) | 0.323", "1.44 | 4.22 | – | 0.627", "1.61 | 4.71 | – | 1.460", "1.75 | 5.13 | – | 2.680"]}, "host_crystal": {"primitive_cell_Å": ["0.0000 0.0000 -2.9061", "3.8027 -6.5865 0.0000", "-7.6055 0.0000 0.0000"], "supercell_matrix": [[0, 2, 1], [0, 1, -1], [-4, -1, 0]], "nearest_image_Å": 13.2, "means_over_directions_in_r²SCAN": {"optical_permittivity": 4.02, "static_permittivity": 7.75, "mean_longitudinal_optical_phonon_meV": 130}, "masses_of_one_band_and_valley_in_HSE06": {"electron": {"density_of_states": 0.71, "harmonic_mean": 0.47}, "hole": {"density_of_states": 1.0, "harmonic_mean": 0.96}}}, "notes_on_the_results": {"notes_with_values_in_HSE06_unless_they_name_another_method": ["In C_N–C_Si(+2), C has left its site.", "This C_N–C_Si(+1) lies 1.80 eV above the lowest that was found at that charge, and so is metastable. The level between the two charges' lowest states is at 0.24 eV from the valence band's edge.", "In C_N–C_Si(+1), C has left its site.", "In HSE06, DD-r²SCAN, HISS and r²SCAN the level stops moving along the line before it reaches the conduction band. An excited state, which an extended curve may follow, or other motions could still take it there, so this doesn't show that electrons are captured slowly."]}, "run_times": ["HSE06 relaxation and search for lower electronic states in our DFT code, 4 runs (168 atoms): 18 to 27 s each on one H100.", "HSE06 in our DFT code: both charges' relaxations, the points of both curves, and the searches for lower electronic states (168 atoms): 107 s on one H100.", "HSE06 relaxation of the perfect supercell, and band edges in the primitive cell, in our DFT code (168 atoms): 27 s on one H200.", "HSE06 electron–phonon couplings with the band edges in our DFT code (168 atoms): 100 s on one H100.", "DD-r²SCAN in our DFT code: both charges' relaxations, the points of both curves, and the searches for lower electronic states (168 atoms): 181 s on one H100.", "DD-r²SCAN relaxation of the perfect supercell, and band edges in the primitive cell, in our DFT code (168 atoms): 17 s on one H200.", "HISS in our DFT code: both charges' relaxations, the points of both curves, and the searches for lower electronic states (168 atoms): 154 s on one H100.", "HISS relaxation of the perfect supercell, and band edges in the primitive cell, in our DFT code (168 atoms): 37 s on one H200.", "r²SCAN in our DFT code: both charges' relaxations, the points of both curves, and the searches for lower electronic states (168 atoms): 519 s on 32 vCPUs (Intel Xeon 6975P-C).", "r²SCAN relaxation of the perfect supercell, and band edges in the primitive cell, in our DFT code (168 atoms): 12 s on 32 vCPUs (AMD EPYC)."]}